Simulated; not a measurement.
{"formula": "CeEuAl2O6", "space_group": "Imm2", "property": "plasma frequency and Fermi velocity", "method": {"name": "r²SCAN", "program": "The DFT code and BoltzTraP2 26.3.1", "known_error": "In our tests on 28 metals, its plasma frequencies missed the measured ones by 13% in the median and were mostly too high, most of all in the magnets Fe and FeSn, at 1.7 and 2.6 times the measured."}, "notes": ["BoltzTraP2 interpolated the bands from 2457 irreducible k-points. The sums over the Fermi surface are at 300 K, without spin–orbit coupling. The plasma frequency is Drude's, unscreened. All electrons are taken to have one mean free path λ, which isn't calculated. Correlations that make electrons heavier are left out.", "These are the figures of the magnetic order that is given, and can change much with that order.", "Where Ce's 4f states lie at the Fermi level, their correlation can make the real velocity and plasma frequency far lower.", "The remaining notes are on the crystal's structure and ground state.", "r²SCAN leaves the 4f electron of trivalent Ce at the Fermi level, which can make an insulator a metal. A partly filled 4f shell has several states in r²SCAN, and a calculation can end in one that is up to 0.1 eV per atom above the lowest. r²SCAN puts Eu's filled 4f levels too high, which narrows the gap of a compound of divalent Eu or closes it, and its volume can be 5% too small. It also binds trivalent Eu too weakly, by about 0.6 eV for each Eu atom beyond its usual error, in our test against measurement.", "Without a U, r²SCAN can turn an insulating oxide or halide with moments into a metal.", "r²SCAN can give a metal moments that are too large, or that the real one lacks, and can choose the wrong order."], "caution": "The crystal's structure or ground state is in some doubt; see the notes after the results.", "structure": {"cell": {"a": 5.294, "b": 7.466, "c": 5.333}, "sites": [["Ce", "2a", 0, 0, 0], ["Eu", "2b", 0, 0.5, 0.0079], ["Al", "4d", 0, 0.251, 0.5042], ["O", "2a", 0, 0, 0.4366], ["O", "2b", 0, 0.5, 0.5625], ["O", "8e", 0.2475, 0.2168, 0.7566]], "relaxed_in": "r²SCAN", "starting_structure": "a calculated one, made by putting other elements into a structure from the Materials Project or the Crystallography Open Database and relaxing it with the learned potential PET-OMat"}, "values": {"plasma_frequency_eV": 0.52, "rms_fermi_velocity_1e5_m_per_s": 0.27, "resistivity_times_mean_free_path_1e-16_ohm_m2": 70.8, "lowest_plasma_frequency_eV": 0.44, "highest_plasma_frequency_eV": 0.63, "resistivity_times_mean_free_path_along_best_axis_1e-16_ohm_m2": 56.7, "resistivity_times_mean_free_path_along_worst_axis_1e-16_ohm_m2": 82.1, "spin_polarisation_of_current_percent": 93}, "ground_state": {"method": "r²SCAN", "program": "dft", "energy_above_hull_meV_per_atom": 0, "magnetic_order": "ferrimagnetic", "kind_of_order_is_decided_in_this_method": false}, "notes_on_the_results": {"notes": ["The plasma frequency is 0.63 eV along b, 0.44 along a and 0.44 along c, with a root mean square of 0.52.", "The resistivity times λ is 56.7 × 10⁻¹⁶ Ω m² along b, 79.5 along c and 82.1 along a, with a harmonic mean of 70.8.", "The mean plasma frequency is 0.51 eV for the majority spin and 0.09 eV for the minority spin, which add in squares. In these sums the two spins have 0.59 and 0.92 states per eV and atom, with root-mean-square velocities of 0.42 and 0.063 × 10⁵ m/s. With one relaxation time, the current's spin polarisation is 93%, in favour of the majority spin.", "The remaining notes are on the crystal's structure and ground state.", "The crystal's relaxation began in space group R32 with 10 atoms in the primitive cell, and didn't keep that symmetry.", "Its Eu has a moment of about 6 μB, which marks it as trivalent, or nearly so. The real trivalent ion has no moment in its ground state, since its orbital moment, which is left out here, cancels its spin. r²SCAN also puts its one empty majority-spin 4f level at or just above the Fermi level, which closes any real gap or makes it far too narrow.", "The magnetic order is undecided, since the lowest states are too close to rank with confidence."]}, "run_times": {"this_property": ["r²SCAN single point with band energies, 8 runs (10 atoms, 10×10×10 k-mesh, spin-polarised): from 71 s to 2.2 min (both of those: bands at 819 k-points) on 16 vCPUs (Intel Xeon), summing to 13 min.", "BoltzTraP2, band interpolation and Boltzmann transport, 3 runs (10 atoms, 4 bands): from 4 s (365 irreducible k-points) to 27 s (2,457 irreducible k-points) on 4 vCPUs (AMD EPYC), summing to 37 s.", "Together these used 3.5 vCPU-hours."]}}